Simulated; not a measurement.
{"material": "amorphous Ta₀.₉Sr₀.₁O₂.₃₅ on Si", "family": "amorphous insulators on silicon, germanium and other cubic channels", "design": {"channel": "Si", "host": "Ta", "guest": "Sr", "share": 0.1, "nitrogen": 0}, "what": "one cell of amorphous Ta₀.₉Sr₀.₁O₂.₃₅", "formula": "Sr3Ta26O68", "method": "Quenched from the melt with the learned potential PET-MAD, which also gave the vibrations, and relaxed with its cell in r²SCAN (our DFT code). The gap with vibrations is from one snapshot, so its difference from the gap at rest is noisy. A gap is at Γ. It passes over one filled level for every 20 anions, and up to as many empty ones that are spread over fewer than ten atoms. The optical permittivity is from r²SCAN in VASP.", "check_against_measurements": {"summary": "This method failed its check, against internal photoemission from one group on 12 channels and photoemission from seven groups on silicon. Between channels, a change in the insulator's conduction edge over the channel's valence edge was 0.68 eV off (root mean square), where 0.5 was allowed and predicting no change gives 0.70. A change of insulator was 0.69 eV off for electrons, against 0.64, and 0.87 for holes, against 0.92. Without silica, both were about twice as far off as predicting no change. Against internal photoemission, the conduction edges of insulators other than silica lay 0.5 eV too low on silicon, on average, and 0.5 eV too high on germanium. Barriers for holes were 0.7 eV too high on average, and Al₂O₃'s and HfO₂'s on silicon 0.9 to 2.3 eV too high. Nine of the alloy channels weren't compared, SiGe among them. The channel's gap, which the barrier for electrons subtracts, is unchecked, as are the density, the permittivity and the bonds.", "properties": {}}, "caveats": ["By our own rule, a cell is partly crystallised if its cations' strongest Bragg peak is over half a perfect crystal's. Glassy ones have 0.15 to 0.4 of it, and some lie between.", "The hybrid's gaps of these glasses can miss those of real films by about 2 eV either way. Silica's is 9.9 eV against a measured 8.9 (Afanas'ev and Stesmans, 2000)."], "quench_ps": 14.1, "partly_crystallised": false, "density_g_cm3": 6.771, "optical_permittivity_zz": 3.742, "gap_ev": {"r2scan": 4.109, "hse06": 5.171, "dielectric_dependent_pbe0": 6.024, "dielectric_dependent_pbe0_with_vibrations": 5.822}, "cations": {"Sr": {"anions_around": 6.667, "median_bond_angstrom": 2.623}, "Ta": {"anions_around": 5.654, "median_bond_angstrom": 1.965}}, "largest_force_left_ev_angstrom": 0.041, "structure_from_learned_potential": {"lattice_angstrom": [[11.496, 0.0, 0.0], [0.0, 11.496, 0.0], [0.0, 0.0, 11.496]], "sites_fractional": [["O", 0.8329, 0.1333, 0.5991], ["Ta", 0.561, 0.7428, 0.926], ["O", 0.0695, 0.1641, 0.6272], ["O", 0.5811, 0.1053, 0.0163], ["Ta", 0.7867, 0.4563, 0.5568], ["O", 0.2623, 0.2794, 0.56], ["O", 0.899, 0.9099, 0.5926], ["Ta", 0.9345, 0.252, 0.6825], ["O", 0.4766, 0.2679, 0.4251], ["O", 0.2308, 0.8854, 0.2222], ["Ta", 0.2875, 0.8166, 0.0735], ["O", 0.4191, 0.5326, 0.5764], ["O", 0.7225, 0.3149, 0.0155], ["O", 0.2326, 0.4259, 0.0365], ["O", 0.3938, 0.4794, 0.8392], ["Ta", 0.8134, 0.6063, 0.2637], ["Ta", 0.5761, 0.8299, 0.669], ["Ta", 0.5891, 0.255, 0.0892], ["O", 0.2636, 0.1219, 0.2131], ["Ta", 0.06, 0.5455, 0.6856], ["O", 0.0323, 0.38, 0.7202], ["O", 0.0216, 0.3221, 0.2755], ["O", 0.7757, 0.5114, 0.1421], ["Sr", 0.9832, 0.7049, 0.9721], ["O", 0.6304, 0.7329, 0.5511], ["O", 0.9531, 0.7818, 0.388], ["O", 0.1858, 0.6567, 0.3562], ["O", 0.4262, 0.8796, 0.7295], ["O", 0.6302, 0.453, 0.8405], ["O", 0.211, 0.9153, 0.977], ["O", 0.0927, 0.1236, 0.3847], ["O", 0.7997, 0.2322, 0.3085], ["Ta", 0.7319, 0.4799, 0.9747], ["O", 0.0466, 0.7077, 0.614], ["O", 0.7417, 0.9876, 0.1744], ["O", 0.6569, 0.8229, 0.8172], ["O", 0.0924, 0.606, 0.8252], ["O", 0.1675, 0.7086, 0.113], ["O", 0.3197, 0.0205, 0.4482], ["O", 0.3159, 0.46, 0.3938], ["Ta", 0.2585, 0.0724, 0.0585], ["Ta", 0.7774, 0.004, 0.5136], ["Sr", 0.1598, 0.4696, 0.2321], ["O", 0.7328, 0.8756, 0.3997], ["O", 0.9845, 0.6292, 0.2246], ["O", 0.9309, 0.3195, 0.5074], ["O", 0.6062, 0.3461, 0.2284], ["O", 0.6545, 0.5219, 0.6198], ["Ta", 0.3338, 0.9208, 0.5958], ["Ta", 0.9513, 0.2253, 0.3737], ["O", 0.926, 0.1634, 0.8277], ["O", 0.6604, 0.6577, 0.3219], ["O", 0.1619, 0.9296, 0.6121], ["O", 0.1591, 0.0708, 0.815], ["O", 0.8866, 0.0361, 0.3785], ["O", 0.5365, 0.8841, 0.2704], ["O", 0.1888, 0.5348, 0.5816], ["Ta", 0.5755, 0.9845, 0.1417], ["Ta", 0.0353, 0.8442, 0.5406], ["O", 0.8653, 0.5277, 0.9163], ["O", 0.6535, 0.1013, 0.4504], ["O", 0.9683, 0.9073, 0.9008], ["Sr", 0.6274, 0.1961, 0.6583], ["O", 0.5172, 0.6691, 0.7664], ["O", 0.5961, 0.8611, 0.0322], ["O", 0.4741, 0.3443, 0.0209], ["O", 0.6839, 0.3357, 0.4853], ["Ta", 0.8446, 0.902, 0.2685], ["O", 0.4813, 0.8825, 0.518], ["O", 0.664, 0.9669, 0.6377], ["O", 0.6412, 0.6237, 0.9932], ["O", 0.3252, 0.188, 0.9782], ["O", 0.827, 0.5188, 0.4036], ["O", 0.7932, 0.3397, 0.6894], ["Ta", 0.2079, 0.0225, 0.3387], ["O", 0.3453, 0.0804, 0.666], ["Ta", 0.299, 0.618, 0.4795], ["O", 0.2931, 0.757, 0.5641], ["Ta", 0.5209, 0.503, 0.7264], ["O", 0.9963, 0.8885, 0.1928], ["O", 0.4828, 0.3468, 0.6588], ["O", 0.8994, 0.5454, 0.6354], ["O", 0.0912, 0.0978, 0.0461], ["Ta", 0.5683, 0.7716, 0.3941], ["Ta", 0.2191, 0.1797, 0.6917], ["Ta", 0.0251, 0.0522, 0.9003], ["Ta", 0.3289, 0.362, 0.9335], ["O", 0.393, 0.9647, 0.0913], ["Ta", 0.085, 0.7642, 0.2703], ["O", 0.2461, 0.296, 0.8019], ["O", 0.4026, 0.7349, 0.9898], ["O", 0.5635, 0.1371, 0.2262], ["O", 0.4304, 0.6854, 0.3885], ["Ta", 0.3879, 0.3669, 0.5129], ["O", 0.8035, 0.7607, 0.1934], ["Ta", 0.6384, 0.2432, 0.3577], ["O", 0.1309, 0.8818, 0.3985]]}, "structure_after_r2scan": {"lattice_angstrom": [[11.412, -0.288, -0.212], [-0.288, 11.511, -0.171], [-0.212, -0.171, 11.319]], "sites_fractional": [["O", 0.8331, 0.1507, 0.6028], ["Ta", 0.5521, 0.7259, 0.926], ["O", 0.0553, 0.1906, 0.5949], ["O", 0.5864, 0.0935, 0.0121], ["Ta", 0.7888, 0.465, 0.5631], ["O", 0.2675, 0.2495, 0.5388], ["O", 0.9095, 0.9274, 0.6001], ["Ta", 0.9444, 0.2816, 0.6932], ["O", 0.4773, 0.2809, 0.3984], ["O", 0.2319, 0.8801, 0.2144], ["Ta", 0.2789, 0.8053, 0.0624], ["O", 0.412, 0.5247, 0.5707], ["O", 0.7227, 0.308, 0.0057], ["O", 0.2281, 0.3961, 0.0242], ["O", 0.3887, 0.4615, 0.8324], ["Ta", 0.8039, 0.608, 0.2661], ["Ta", 0.5906, 0.8294, 0.6787], ["Ta", 0.5923, 0.2454, 0.0859], ["O", 0.2792, 0.1161, 0.2051], ["Ta", 0.0609, 0.5766, 0.7018], ["O", 0.0436, 0.4105, 0.741], ["O", 0.0353, 0.3179, 0.3109], ["O", 0.7658, 0.5072, 0.1425], ["Sr", 0.9541, 0.7318, 0.9775], ["O", 0.6351, 0.7334, 0.5544], ["O", 0.9528, 0.7887, 0.3919], ["O", 0.1798, 0.6533, 0.355], ["O", 0.4428, 0.8812, 0.7316], ["O", 0.6213, 0.4361, 0.833], ["O", 0.1997, 0.9023, 0.9668], ["O", 0.1087, 0.1171, 0.378], ["O", 0.8131, 0.2262, 0.3388], ["Ta", 0.7246, 0.4734, 0.9707], ["O", 0.0562, 0.7367, 0.6241], ["O", 0.7441, 0.9869, 0.1807], ["O", 0.6681, 0.8009, 0.8255], ["O", 0.0898, 0.6462, 0.8436], ["O", 0.1564, 0.6994, 0.1117], ["O", 0.344, 0.0225, 0.4412], ["O", 0.2924, 0.4573, 0.392], ["Ta", 0.2621, 0.0594, 0.0492], ["Ta", 0.7788, 0.0133, 0.5233], ["Sr", 0.1467, 0.4672, 0.2153], ["O", 0.7351, 0.8777, 0.4042], ["O", 0.9735, 0.6304, 0.2262], ["O", 0.9276, 0.3473, 0.5242], ["O", 0.6342, 0.3346, 0.227], ["O", 0.6528, 0.5225, 0.6236], ["Ta", 0.3544, 0.9258, 0.5898], ["Ta", 0.9688, 0.2226, 0.4116], ["O", 0.9276, 0.1883, 0.8333], ["O", 0.6503, 0.6541, 0.3186], ["O", 0.1756, 0.9705, 0.5951], ["O", 0.1281, 0.0582, 0.7916], ["O", 0.898, 0.0355, 0.3929], ["O", 0.5362, 0.8776, 0.2687], ["O", 0.1865, 0.5564, 0.5965], ["Ta", 0.5758, 0.9767, 0.1403], ["Ta", 0.039, 0.863, 0.5388], ["O", 0.856, 0.537, 0.9192], ["O", 0.6479, 0.0963, 0.4571], ["O", 0.9313, 0.9253, 0.9025], ["Sr", 0.6333, 0.2062, 0.6795], ["O", 0.5058, 0.661, 0.7631], ["O", 0.5946, 0.8507, 0.0311], ["O", 0.4749, 0.332, 0.0197], ["O", 0.6845, 0.3321, 0.4979], ["Ta", 0.8475, 0.9031, 0.2745], ["O", 0.4964, 0.8868, 0.5176], ["O", 0.6806, 0.969, 0.6554], ["O", 0.6238, 0.6069, 0.9957], ["O", 0.333, 0.1649, 0.9591], ["O", 0.82, 0.528, 0.41], ["O", 0.8022, 0.3567, 0.7045], ["Ta", 0.2225, 0.0217, 0.3336], ["O", 0.3608, 0.0812, 0.6731], ["Ta", 0.2917, 0.6166, 0.4807], ["O", 0.2904, 0.7699, 0.5585], ["Ta", 0.5134, 0.495, 0.7178], ["O", 0.9941, 0.8833, 0.191], ["O", 0.4787, 0.3393, 0.6427], ["O", 0.8998, 0.5676, 0.6485], ["O", 0.0982, 0.0968, 0.0387], ["Ta", 0.5694, 0.7706, 0.3947], ["Ta", 0.2113, 0.148, 0.6665], ["Ta", 0.0097, 0.0626, 0.8955], ["Ta", 0.3265, 0.3397, 0.9218], ["O", 0.3932, 0.9502, 0.082], ["Ta", 0.0859, 0.7632, 0.268], ["O", 0.2392, 0.2657, 0.7839], ["O", 0.3923, 0.721, 0.9843], ["O", 0.563, 0.1301, 0.2249], ["O", 0.4265, 0.6838, 0.3949], ["Ta", 0.3812, 0.3577, 0.4953], ["O", 0.796, 0.7603, 0.1955], ["Ta", 0.6475, 0.2367, 0.363], ["O", 0.1413, 0.8811, 0.3955]]}, "run_times": ["r²SCAN and HSE06 on the channel's crystal in our DFT code (8 atoms): 26 s on 16 vCPUs (Intel Xeon).", "melt, quench and vibrations of the glass with PET-MAD, 6 runs (97 atoms): 2,061 to 2,220 s each on 4 vCPUs (AMD EPYC).", "r²SCAN relaxation of the glass in our DFT code, 6 runs (97 atoms): 237 to 556 s each on 16 vCPUs (AMD EPYC, Intel Xeon).", "levels of the glass in our DFT code, once with HSE06 and twice with dielectric-dependent PBE0, 6 runs (97 atoms): 220 to 418 s each on 16 vCPUs (AMD EPYC, Intel Xeon).", "melt and quench of the insulator on the channel with PET-MAD, 10 runs (208 atoms): 887 to 1,554 s each on 16 vCPUs (AMD EPYC).", "r²SCAN relaxation of the stack in our DFT code, 10 runs (208 atoms): 85 to 302 s each on 16 vCPUs (AMD EPYC)."]}